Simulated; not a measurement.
{"formula": "Ba2CaPd", "space_group": "Pnna", "property": "Bader charges", "method": {"name": "r²SCAN, with Bader's analysis of the density", "program": "our DFT code", "known_error": "In our tests on over 100 crystals, our DFT code's and VASP's mean charges of an element differed by 0.01 e in the median, and by about 0.3 e at most, in perchlorates, where our DFT code's match a calculation with all the electrons."}, "notes": ["A Bader charge is not an oxidation state: in a salt it's usually smaller, and in an alloy it also counts how the atoms share the space.", "Our own script averages the atoms' charges, and gives any maximum of the density on a bond between two like atoms of a non-metal or metalloid to those atoms.", "Electrons between the atoms, as in an electride, count as an atom's unless the density has a maximum there."], "values": {"mean_charges_e": {"Ba": 0.83, "Ca": 0.54, "Pd": -2.2}, "mean_basin_volumes_Å3": {"Ba": 43.9, "Ca": 42.1, "Pd": 53.0}}, "structure": {"cell": {"a": 7.818, "b": 7.235, "c": 12.933}, "sites": [["Ba", "8e", 0.0816, 0.2356, 0.0832], ["Ca", "4d", 0.6108, 0.25, 0.25], ["Pd", "4c", 0.25, 0, 0.9029]], "relaxed_in": "r²SCAN", "starting_structure": "a calculated one from the Alexandria database"}, "ground_state": {"method": "r²SCAN", "program": "our DFT code", "energy_above_hull_meV_per_atom": 23, "magnetic_order": "none"}, "run_times": {"this_property": ["Our DFT code, r²SCAN single point with Bader charges (16 atoms, 120 k-points): 21 s on 16 vCPUs (AMD EPYC)."]}}